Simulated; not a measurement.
{"formula": "Mg2Au5Zn", "space_group": "Pbam", "property": "Mössbauer parameters", "of": {"nucleus": "197Au"}, "method": {"name": "r²SCAN", "program": "dft", "known_error": "Those of linear gold(I) were 11 to 38% too small, and those of square-planar gold(III) up to 1.9 mm/s off, most of all where the measured one is near zero."}, "notes": ["Spin–orbit coupling is left out, which can move the gradients at and beside Au. In our tests it moved some heavy elements' by next to nothing, and Bi's in Bi₂Se₃ by over half.", "Where the asymmetry is near 1, the signs and Vzz's axis say little."], "caution": "Some of these results are doubtful; see the notes after them.", "structure": {"cell": {"a": 5.653, "b": 11.246, "c": 4.259}, "sites": [["Mg", "4g", 0.192, 0.1392, 0], ["Au", "2b", 0, 0, 0.5], ["Au", "4g", 0.1934, 0.3954, 0], ["Au", "4h", 0.0508, 0.7423, 0.5], ["Zn", "2d", 0, 0.5, 0.5]], "relaxed_in": "r²SCAN", "starting_structure": "a calculated one from the Alexandria database"}, "values": {"sites": {"Au1": {"isomer_shift_mm_per_s": null, "quadrupole_splitting_mm_per_s": 1.09, "Vzz_1e21_V_per_m2": 9.72, "asymmetry": 0.59, "Vzz_axis": "at 31° to its shortest bond (to Zn)"}, "Au2": {"isomer_shift_mm_per_s": null, "quadrupole_splitting_mm_per_s": 0.6, "Vzz_1e21_V_per_m2": 4.95, "asymmetry": 0.93, "Vzz_axis": "at 53° to its shortest bond (to Zn)"}, "Au3": {"isomer_shift_mm_per_s": null, "quadrupole_splitting_mm_per_s": -1.11, "Vzz_1e21_V_per_m2": -9.93, "asymmetry": 0.59, "Vzz_axis": "towards a neighbouring Au"}}}, "ground_state": {"method": "r²SCAN", "program": "dft", "energy_above_hull_meV_per_atom": 5, "magnetic_order": "none"}, "notes_on_the_results": {"notes": ["The parameters are for atoms at rest. Velocities are for the γ ray of 77.3 keV. The splitting has the sign of eQVzz, for the ground level's tabulated quadrupole moment Q of +547 mb (Stone, IAEA, INDC(NDS)-0833, 2021). A site's number counts its element's sites in the structure's order.", "At Au1 the isomer shift comes out as +2.21 mm/s.", "At Au1, a coarser mesh of k-points changes the quadrupole splitting by 0.06 mm/s.", "At Au2 the isomer shift comes out as +2.26 mm/s.", "At Au3 the isomer shift comes out as +1.84 mm/s.", "By Löwdin's projections in the DFT code, Au1's d orbitals hold 9.80 electrons, and dxy + dx²−y² − (dxz + dyz)/2 − dz² is −0.01, with z along the axis of Vzz; Au2's d orbitals hold 9.80 electrons, and dxy + dx²−y² − (dxz + dyz)/2 − dz² is −0.01, with z along the axis of Vzz; Au3's d orbitals hold 9.80 electrons, and dxy + dx²−y² − (dxz + dyz)/2 − dz² is +0.02, with z along the axis of Vzz. These counts move charge from anions to cations, so they compare only between sites with like neighbours, and to about 0.03 electron. A positive imbalance makes Vzz more positive, but uneven p orbitals, which aren't counted, often outweigh it.", "The isomer shift is against a source in Pt, from the density at the nucleus by a straight line that is fitted to the measured shifts of 12 sites. It misses those by nearly a fifth of their range, so the shift isn't given as a value."]}, "run_times": {"this_property": ["r²SCAN single point with electric field gradients (16 atoms, 704 k-points): 1.9 min on 4 vCPUs (Intel Xeon).", "r²SCAN single point with electric field gradients on a coarser k-mesh as a check (16 atoms, 378 k-points): 1.7 min on 4 vCPUs (Intel Xeon).", "r²SCAN single point (16 atoms, 378 k-points): 24 s on 16 vCPUs (AMD EPYC).", "Together these used 21 vCPU-minutes."]}}